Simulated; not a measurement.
{"formula": "PbZrO3", "space_group": "Pba2", "property": "spin–orbit splittings at the band edges", "method": {"name": "r²SCAN with spin–orbit coupling", "program": "dft", "known_error": "In our tests on 11 semiconductors with no atom heavier than tellurium, r²SCAN's split-off energies were typically 5% under the measured ones (in Carrier and Wei, arXiv:cond-mat/0403409), while its gaps are usually too narrow, and its spin splittings have had only one test against measurement (Sakano et al., arXiv:1205.3005)."}, "notes": ["The bands, and so the gap, were made self-consistent with spin–orbit coupling, with no atom moved.", "Coordinates of k are in the reciprocal axes of the conventional cell.", "The remaining notes are on the crystal's structure and ground state.", "The gap in r²SCAN is typically 20 to 30% too narrow, by our tests.", "With spin–orbit coupling a gap in r²SCAN is usually too narrow, so it needn't be nearer the real one than the gap without."], "values": {"r²SCAN_gap_without_the_coupling_eV": 3.51, "r²SCAN_gap_with_the_coupling_eV": 3.23, "valence_top_at": "zone-boundary point k = (0.5, 0, 0)", "conduction_bottom_at": "zone-boundary point k = (0.5, 0, 0)", "valence_spin_splitting_meV": 3, "conduction_spin_splitting_meV": 0, "conduction_spin_splitting_coefficient_α_eV_Å": 0.2}, "structure": {"cell": {"a": 5.948, "b": 11.8, "c": 4.185}, "sites": [["Pb", "4c", 0.1912, 0.1344, 0], ["Zr", "4c", 0.2386, 0.3781, 0.4515], ["O", "2a", 0, 0, 0.3893], ["O", "2b", 0, 0.5, 0.4171], ["O", "4c", 0.0307, 0.2394, 0.4129], ["O", "4c", 0.2162, 0.8655, 0.9325]], "relaxed_in": "r²SCAN", "starting_structure": "a calculated one from the Materials Project"}, "ground_state": {"method": "r²SCAN", "program": "dft", "energy_above_hull_meV_per_atom": 37, "magnetic_order": "none"}, "notes_on_the_results": {"notes": ["Without the coupling, neither edge is a threefold level that lies clear of the other bands, so no split-off energy is given.", "Spins at the valence edge: the band's two branches lie 2.8 meV apart. The edge lies 0.022 Å⁻¹ from the zone-boundary point k = (0.5, 0, 0), where time reversal makes them meet, and under 1 meV higher than the band there. At that point another level lies only 3.6 meV away, so no one linear coefficient describes it. In the directions that were tried, a step of 0.004 Å⁻¹ parts the two levels nearest the gap as an α of up to 0.15 eV Å would, which doesn't count.", "Spins at the conduction edge: the band's two branches lie within 1 meV of each other. Near the zone-boundary point k = (0.5, 0, 0) they part by 2αk, with a linear coefficient α of 0.20 eV Å along [0 0 1], 0.14 along [1 0 0], and next to nothing at right angles to both. The spins keep mostly to one axis, along [0 1 0]. Their component along it makes up 100% of their squared length, with each direction of k weighted by its splitting squared. But the spin–orbit field that splits the branches keeps less to one axis than the spins do, since they follow it more fully along some axes than along others. The field's share, which is the largest α² over the sum of α² along α's three principal axes, is 66%, and counts as the overall share. Rashba's pattern makes up 50% of the spins' squared length, with the same weights.", "The remaining notes are on the crystal's structure and ground state.", "The crystal's relaxation began in space group Pba2 with 40 atoms in the primitive cell, and ended within 0.03 Å of a smaller cell in that group."]}, "run_times": {"this_property": ["r²SCAN+SOC single point with band energies (20 atoms, 32 k-points, with a search for the band edges over many further k-points): 1.7 min on 16 vCPUs (AMD EPYC)."]}}